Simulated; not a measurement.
{"formula": "Cs3NaPu2I9", "space_group": "C2/m", "property": "magnetic ground state among collinear orders", "method": {"name": "r²SCAN+U (U = 1 eV on Pu)", "program": "dft", "known_error": "Our tests don't give its error for the magnetic order of a compound of Np or Pu, and it can choose the wrong order, or give one to a crystal that really has none."}, "notes": ["The moments are spins alone, and a site's is that within a sphere whose radius is about 0.4 of its atom's shortest bond.", "The values with spin–orbit coupling rest on a further run, with no atom moved and the spins started along c. All the others leave it out. A small change in an actinide's spin doesn't show that the coupling matters little.", "The polarisation is averaged over about 0.1 eV.", "In our tests, r²SCAN+U put plutonium's dihalides, Pu₂Cl₅ and Pu₂Br₅ 40 to 110 meV per atom below mixtures of the metal and the trihalide. That is doubtful, since a study of the phase diagram of Pu and PuCl₃ found no lower chloride (Los Alamos report LADC-5728).", "The moments on plutonium are the spins alone, without the orbital moment, which opposes the spin and is usually as large or larger. The real moments on plutonium, and their order, may be quite different, and in many such metals they vanish. With five 5f electrons plutonium's real moment is about 1 μB at most, and with six it is zero, so a larger spin here doesn't mean a larger real moment."], "caution": "Some of these results are doubtful; see the notes after them.", "structure": {"cell": {"a": 15.271, "b": 8.862, "c": 10.89, "beta": 90.26}, "sites": [["Cs", "2a", 0, 0, 0], ["Cs", "4i", 0.3304, 0, 0.3499], ["Na", "2c", 0, 0, 0.5], ["Pu", "4i", 0.3304, 0, 0.8243], ["I", "2b", 0, 0.5, 0], ["I", "4e", 0.25, 0.25, 0], ["I", "4i", 0.1518, 0, 0.6877], ["I", "8j", 0.095, 0.2484, 0.343]], "relaxed_in": "r²SCAN+U (U = 1 eV on Pu)", "starting_structure": "a calculated one from the Alexandria database"}, "values": {"magnetic_order": "ferromagnetic", "kind_of_order_is_decided_in_this_method": false, "net_moment_μB_per_formula_unit": 11.0, "magnetisation_T": 0.17, "site_moments_μB": {"Pu": 5.29}, "spin_polarisation_at_fermi_level_percent": 100, "whole_band_gap_of_the_insulating_spin_eV": 4.39, "with_spin_orbit": {"sizes_of_spin_moments_μB": {"Pu": 5.13}, "net_spin_moment_μB_per_formula_unit": 10.73}, "without_it_on_the_same_k_points": {"sizes_of_spin_moments_μB": {"Pu": 5.29}, "net_spin_moment_μB_per_formula_unit": 11.0}, "list_of_orders": [{"order": "parallel spins", "energy_meV_per_magnetic_atom": 0}, {"order": "spins opposed in none of the Pu–Pu pairs at 6.36 Å, none at 6.43 Å and all at 8.68 Å", "energy_meV_per_magnetic_atom": 0.1}, {"order": "spins opposed in half of the Pu–Pu pairs at 6.36 Å, none at 6.43 Å and half at 8.68 Å", "energy_meV_per_magnetic_atom": 1.5}, {"order": "spins opposed in all of the Pu–Pu pairs at 6.36 Å, none at 6.43 Å and all at 8.68 Å", "energy_meV_per_magnetic_atom": 6.2}, {"order": "spins opposed in all of the Pu–Pu pairs at 6.36 Å, all at 6.43 Å and none at 8.68 Å", "energy_meV_per_magnetic_atom": 17.8}]}, "ground_state": {"method": "r²SCAN+U", "program": "dft", "energy_above_hull_meV_per_atom": 0}, "notes_on_the_results": {"notes": ["By their coarse meshes of k-points, the list's energies can be several meV off.", "The crystal's relaxation began in space group P-3m1 with 15 atoms in the primitive cell, and didn't keep that symmetry.", "The magnetic order is undecided, since the lowest states are too close to rank with confidence. One of them has opposed spins and no net moment, and the values are for another. The pairs that I bridges at over 140° are Pu–I–Pu at 6.36 Å (180°) and 6.43 Å (180°).", "This is the lowest state found from 11 collinear starts. The list's distances and energies, per Pu, are from rougher runs with fewer k-points, on the structure relaxed from parallel spins. With the full k-points, and relaxed only where that promised a gain, the best other state lies 0.1 meV per Pu higher. The list leaves out further states, from +6.2 up.", "The electrons with a U may settle in several states, and this is the lowest that a search found in this cell. The orbitals with a U have less symmetry than the starting structure, and the atoms were free to follow. An order of f orbitals can distort a crystal far more here than it really does. A run that starts from free atoms' orbitals, with high parallel spins, ends instead in another metallic state. That lies 17 meV per atom above the lowest state that a search of the orbitals finds, with both on a starting guess that a learned potential had relaxed and DFT hadn't.", "The ground state's Fermi level lies less than 0.1 eV above a gap of about 0.9 eV, with 1 electron between them for every 15 atoms, and about 0.1 eV below a gap of about 0.6 eV, with 1 hole between them for every 15 atoms. It is a half-metal, with its gap in the minority spin.", "The crystal comes out as a metal with its U, which suits insulators: a U favours moments, and an order of charges or orbitals that would open a gap can be missed."]}}